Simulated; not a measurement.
{"molecule": "ZrCp2Me", "what": "How bis(cyclopentadienyl)(methyl)zirconium ionises, takes up an electron and breaks into ions, in the gas", "formula": "C11H13Zr", "ligands": {"Cp": "cyclopentadienyl", "Me": "methyl"}, "about": "Each species is calculated as one molecule in vacuum, in its lowest form found. Molecules are chosen to fill series, and some have never been made.", "series": ["The ions of MCp2Me, in the gas", "The ions of ZrMeX2, in the gas", "The ions of ZrCpₙMe, in the gas", "The ions of ZrCp₃₋ₙMeₙ, in the gas", "The ions of ZrCp2Meₙ, in the gas", "Ions by the loss of Cp from MCp2Me, in the gas", "Ions by the loss of X from ZrMeX2, in the gas", "Ions by the loss of Cp from ZrCp2Meₙ, in the gas", "Ions by the loss of Me from MCp2Me, in the gas", "Ions by the loss of Me from ZrMeX2, in the gas", "Ions by the loss of Me from ZrCpₙMe, in the gas", "Ions by the loss of Me from ZrCp₃₋ₙMeₙ, in the gas"], "method": {"program": "PySCF 2.15.1, with density fitting. Our own code converges most of its orbitals, by direct minimisation, moves the atoms, and does some of its sums in a faster order.", "structures": "Relaxed in ωB97X-D3(BJ) and def2-TZVP (def2-SVP on C and H past 12 atoms), with core potentials beyond Kr, and with diffuse s and p functions for an anion. Differences of its forces gave the harmonic vibrations. Hirshfeld's charges and spins rest on spherical, spin-restricted Hartree–Fock atoms in their ground configurations, with fractional fillings.", "search": "A neutral's shapes, conformers and spins were searched with the learned potential OrbMol-v2, and then with DFT. Each ion was relaxed in its likely spins, first in def2-SVP, from the neutral's structure, from forms that the potential proposed and, with up to 8 atoms, from stretched and bent ones. It's the lowest form that any start reached, even if its bonds changed. Other isomers weren't searched for, and may lie lower.", "energies": "Differences of single points on those structures, with all electrons and scalar relativity (X2C), in x2c-TZVPPall with diffuse s, p and d functions (on H, x2c-TZVPall with a diffuse s). Each electronic state is the lowest found in ωB97X-D3(BJ), and the other methods start from it. Open shells are unrestricted, and so is a singlet where that was found to lower it. The main method is ωB97M-V, whose VV10 term is added after convergence, and B2GP-PLYP is a double hybrid. Each species has the spin that is lowest in ωB97M-V, unless all three other functionals put another lower. PBE0, and r²SCAN more so, tend to spread a hole or an extra electron too widely, which makes such ions too stable. An anion counts only if it holds its electron, in ωB97M-V and at its own structure, since the energy of one that doesn't depends on the basis.", "shared_terms": "Every method's value includes the same spin–orbit shift, from two-component X2C with Boettger's screening, in a split-valence basis, with 30% exact and 70% non-collinear Slater exchange, whose spin part is scaled where a transition metal's spin would otherwise change. In tests that scaling itself lowered a state by up to 0.14 eV (2% of an ionisation energy), and which states had it isn't recorded. The shift can also miss much of a degenerate level's lowering, which matters most in small radicals of heavy metals. Adiabatic values and thresholds are for 0 K, with the same unscaled zero-point energies. Vertical ones have none. An affinity is positive where the anion lies below the neutral.", "neutrals_whose_search_was_refined_in_PBE0-D3(BJ)_in_dft": ["ZrCp2Me", "Cp", "CH3"]}, "checks_against_measurements": ["On 24 measured vertical ionisation energies of transition metals' compounds (d⁰ and d¹⁰ halides and oxides, metallocenes and two carbonyls), ωB97M-V is off by a mean of 0.22 eV (2.3%), which passes the limit of 5% that was set beforehand, as do its trends. It had no case like this one, so this counts as unchecked.", "On 23 measured adiabatic ionisation energies of transition metals' compounds (small oxides, carbonyls, Cp compounds and three monofluorides), ωB97M-V is off by a mean of 0.22 eV (2.9%), which passes the limit of 5% that was set beforehand, as do its trends. It had no case like this one, so this counts as unchecked.", "On 36 measured adiabatic electron affinities of transition metals' compounds (mostly oxides and carbonyls, with only two halides), ωB97M-V is off by a mean of 0.20 eV (9.8%), which passes the limit of 12% that was set beforehand, as do its trends. It had no case like this one, so this counts as unchecked.", "On 14 measured vertical detachment energies (two thirds of them of metal halides' closed-shell anions), ωB97M-V is off by a mean of 0.13 eV (2.7%), but that is too few to judge. It gave no value for 1 more. Its mean signed error is -2.0%, and its largest is 0.22 eV. Its differences between related molecules are 17% off, and 5 of the 5 that are clearly not zero have the right sign. The other methods' mean errors are PBE0-D3(BJ) 11.1% on 14, r²SCAN-D4 15.0% on 14, B2GP-PLYP-D3(BJ) 5.4% on 14, CCSD(T) 1.2% on 14.", "On 16 measured thresholds of dissociative ionisation (of halomethanes, three hydrides and three carbonyls), ωB97M-V is off by a mean of 0.25 eV (2.1%), which passes the limit of 3% that was set beforehand, as do its trends. It had no case like this one, so this counts as unchecked.", "Vertical affinities and the other thresholds have no check of their own."], "check_of_the_search": "120 of these molecules, of up to 25 atoms, were drawn at random and calculated again from other starts, with twice the search. Of 63 main-group ones, 59 kept their ionisation energies and adiabatic affinity within 0.05 eV (about 0.5% of an ionisation energy), and in 1 a value changed by over 0.2 eV or only one search found the ion. Of 57 with a transition metal, 54 kept their ionisation energies and adiabatic affinity within 0.05 eV (about 0.5% of an ionisation energy), and in none a value changed by over 0.2 eV or only one search found the ion.", "check_in_a_second_code": "Psi4 1.11 repeated ωB97M-V's single points for 56 small molecules drawn at random, from its own first guess and with no search for the electronic state. Of 99 adiabatic ionisation energies and affinities, 88 agree within 0.02 eV (about 0.2% of an ionisation energy, or 1% of an affinity), and 9 differ by over 0.1 eV. In 8 of those Psi4's total energies are the higher, as they would be if it stopped in a higher state. The median difference is 0.3 meV. ", "doubts": ["Some of these results are doubtful; see the notes after them."], "ionisation": {"vertical_ionisation_energy": {"eV": {"ωB97M-V": 5.73, "PBE0-D3(BJ)": 5.72, "r²SCAN-D4": 5.77, "B2GP-PLYP-D3(BJ)": 5.68}, "agreement": "They agree on its sign, and span 0.09 eV (2% of ωB97M-V's).", "of_which_eV": {"spin–orbit": 0.0}}, "adiabatic_ionisation_energy": {"eV": {"ωB97M-V": 5.71, "PBE0-D3(BJ)": 5.69, "r²SCAN-D4": 5.75, "B2GP-PLYP-D3(BJ)": 5.65}, "agreement": "They agree on its sign, and span 0.10 eV (2% of ωB97M-V's).", "of_which_eV": {"zero-point": 0.06, "spin–orbit": 0.0}}, "the_ion's_relaxation_from_the_neutral's_structure_in_ωB97M-V_eV": -0.07, "the_orbital_that_is_emptied_in_ωB97M-V": {"percent_on": {"Zr 4d": 76, "C 2p": 11, "Zr 5s": 10}, "rms_radius_Å": 1.7, "without_that_electron_it_is_a": "singlet"}}, "attachment": {"adiabatic_electron_affinity": {"eV": {"ωB97M-V": 0.17, "PBE0-D3(BJ)": 0.15, "r²SCAN-D4": 0.19, "B2GP-PLYP-D3(BJ)": 0.27}, "agreement": "They agree on its sign, and span 0.12 eV (71% of ωB97M-V's).", "of_which_eV": {"zero-point": 0.11, "spin–orbit": 0.0}}, "anion's_vertical_detachment_energy": {"eV": {"ωB97M-V": 0.22, "PBE0-D3(BJ)": 0.18, "r²SCAN-D4": 0.21, "B2GP-PLYP-D3(BJ)": 0.3}, "agreement": "They agree on its sign, and span 0.12 eV (55% of ωB97M-V's).", "of_which_eV": {"spin–orbit": 0.0}}, "the_extra_electron's_orbital_in_the_relaxed_anion_in_ωB97M-V": {"percent_on": {"Zr 4d": 65, "C 2p": 23, "Zr 5s": 9}, "rms_radius_Å": 2.0, "without_that_electron_it_is_a": "doublet"}, "notes": ["At the neutral's structure, ZrCp2Me⁻ isn't bound in these calculations, so no vertical affinity is given."]}, "breaking": {"a_threshold_is": "The least energy that an electron has to bring, for two parts at rest in their lowest forms. An ion can appear later than that, since no barrier or rate of breaking is calculated, and attachment happens only at the molecule's resonances, which aren't calculated either. A negative threshold means that the step gives out energy. To break a bond into neutrals or an ion pair, an electron usually has to excite the molecule first, which can take several eV more than the energy given. Only the breaks that are listed were calculated, and another, such as one within a ligand or the loss of H2 or HX, may need less.", "breaks": [{"parts": [{"species": "ZrCpMe", "name": "(cyclopentadienyl)(methyl)zirconium", "spins": {"ZrCpMe": "triplet", "ZrCpMe⁺": "doublet", "ZrCpMe⁻": "quartet"}, "in_ωB97M-V_eV": {"adiabatic ionisation energy": 5.72, "adiabatic electron affinity": 0.38}}, {"species": "Cp", "name": "cyclopentadienyl radical", "spins": {"Cp": "doublet", "Cp⁺": "triplet", "Cp⁻": "singlet"}, "in_ωB97M-V_eV": {"adiabatic ionisation energy": 8.32, "adiabatic electron affinity": 1.78}}], "thresholds": [{"bond dissociation energy at 0 K": "ZrCp2Me → ZrCpMe + Cp", "eV": {"ωB97M-V": 4.77, "PBE0-D3(BJ)": 4.59, "r²SCAN-D4": 4.46, "B2GP-PLYP-D3(BJ)": 4.88}, "agreement": "They agree on its sign, and span 0.42 eV (9% of ωB97M-V's).", "of_which_eV": {"zero-point": -0.23, "spin–orbit": 0.0}}, {"dissociative ionisation": "e⁻ + ZrCp2Me → ZrCpMe⁺ + Cp + 2 e⁻", "eV": {"ωB97M-V": 10.49, "PBE0-D3(BJ)": 10.33, "r²SCAN-D4": 10.24, "B2GP-PLYP-D3(BJ)": 10.64}, "agreement": "They agree on its sign, and span 0.40 eV (4% of ωB97M-V's).", "of_which_eV": {"zero-point": -0.18, "spin–orbit": 0.0}, "dissociation_energy_of_ZrCp2Me⁺_into_these_in_ωB97M-V_eV": 4.77}, {"dissociative ionisation": "e⁻ + ZrCp2Me → ZrCpMe + Cp⁺ + 2 e⁻", "eV": {"ωB97M-V": 13.09, "PBE0-D3(BJ)": 12.83, "r²SCAN-D4": 12.66, "B2GP-PLYP-D3(BJ)": 13.07}, "agreement": "They agree on its sign, and span 0.43 eV (3% of ωB97M-V's).", "of_which_eV": {"zero-point": -0.15, "spin–orbit": 0.0}, "dissociation_energy_of_ZrCp2Me⁺_into_these_in_ωB97M-V_eV": 7.38}, {"dissociative attachment": "e⁻ + ZrCp2Me → ZrCpMe⁻ + Cp", "eV": {"ωB97M-V": 4.39, "PBE0-D3(BJ)": 4.05, "r²SCAN-D4": 3.87, "B2GP-PLYP-D3(BJ)": 4.48}, "agreement": "They agree on its sign, and span 0.61 eV (14% of ωB97M-V's).", "of_which_eV": {"zero-point": -0.3, "spin–orbit": 0.0}, "dissociation_energy_of_ZrCp2Me⁻_into_these_in_ωB97M-V_eV": 4.56}, {"dissociative attachment": "e⁻ + ZrCp2Me → ZrCpMe + Cp⁻", "eV": {"ωB97M-V": 2.99, "PBE0-D3(BJ)": 2.86, "r²SCAN-D4": 2.78, "B2GP-PLYP-D3(BJ)": 3.04}, "agreement": "They agree on its sign, and span 0.26 eV (9% of ωB97M-V's).", "of_which_eV": {"zero-point": -0.23, "spin–orbit": 0.0}, "dissociation_energy_of_ZrCp2Me⁻_into_these_in_ωB97M-V_eV": 3.16}, {"ion pair": "e⁻ + ZrCp2Me → ZrCpMe⁺ + Cp⁻ + e⁻", "eV": {"ωB97M-V": 8.71, "PBE0-D3(BJ)": 8.59, "r²SCAN-D4": 8.55, "B2GP-PLYP-D3(BJ)": 8.8}, "agreement": "They agree on its sign, and span 0.25 eV (3% of ωB97M-V's).", "of_which_eV": {"zero-point": -0.17, "spin–orbit": 0.0}}]}, {"parts": [{"species": "ZrCp2", "name": "bis(cyclopentadienyl)zirconium", "spins": {"ZrCp2": "triplet", "ZrCp2⁺": "doublet", "ZrCp2⁻": "quartet"}, "in_ωB97M-V_eV": {"adiabatic ionisation energy": 5.2, "adiabatic electron affinity": 0.27}}, {"species": "CH3", "name": "methyl radical", "spins": {"CH3": "doublet", "CH3⁺": "singlet", "CH3⁻": "singlet"}, "in_ωB97M-V_eV": {"adiabatic ionisation energy": 9.74, "adiabatic electron affinity": 0.05}}], "thresholds": [{"bond dissociation energy at 0 K": "ZrCp2Me → ZrCp2 + CH3", "eV": {"ωB97M-V": 2.96, "PBE0-D3(BJ)": 2.78, "r²SCAN-D4": 2.68, "B2GP-PLYP-D3(BJ)": 2.93}, "agreement": "They agree on its sign, and span 0.28 eV (9% of ωB97M-V's).", "of_which_eV": {"zero-point": -0.16, "spin–orbit": 0.0}}, {"dissociative ionisation": "e⁻ + ZrCp2Me → ZrCp2⁺ + CH3 + 2 e⁻", "eV": {"ωB97M-V": 8.16, "PBE0-D3(BJ)": 8.03, "r²SCAN-D4": 8.0, "B2GP-PLYP-D3(BJ)": 8.12}, "agreement": "They agree on its sign, and span 0.16 eV (2% of ωB97M-V's).", "of_which_eV": {"zero-point": -0.11, "spin–orbit": 0.0}, "dissociation_energy_of_ZrCp2Me⁺_into_these_in_ωB97M-V_eV": 2.44}, {"dissociative ionisation": "e⁻ + ZrCp2Me → ZrCp2 + CH3⁺ + 2 e⁻", "eV": {"ωB97M-V": 12.69, "PBE0-D3(BJ)": 12.78, "r²SCAN-D4": 12.83, "B2GP-PLYP-D3(BJ)": 12.71}, "agreement": "They agree on its sign, and span 0.14 eV (1% of ωB97M-V's).", "of_which_eV": {"zero-point": -0.11, "spin–orbit": 0.0}, "dissociation_energy_of_ZrCp2Me⁺_into_these_in_ωB97M-V_eV": 6.98}, {"dissociative attachment": "e⁻ + ZrCp2Me → ZrCp2⁻ + CH3", "eV": {"ωB97M-V": 2.69, "PBE0-D3(BJ)": 2.35, "r²SCAN-D4": 2.16, "B2GP-PLYP-D3(BJ)": 2.56}, "agreement": "They agree on its sign, and span 0.53 eV (20% of ωB97M-V's).", "of_which_eV": {"zero-point": -0.22, "spin–orbit": 0.0}, "dissociation_energy_of_ZrCp2Me⁻_into_these_in_ωB97M-V_eV": 2.86}, {"dissociative attachment": "e⁻ + ZrCp2Me → ZrCp2 + CH3⁻", "eV": {"ωB97M-V": 2.9, "PBE0-D3(BJ)": 2.86, "r²SCAN-D4": 2.81, "B2GP-PLYP-D3(BJ)": 2.98}, "agreement": "They agree on its sign, and span 0.17 eV (6% of ωB97M-V's).", "of_which_eV": {"zero-point": -0.19, "spin–orbit": 0.0}, "dissociation_energy_of_ZrCp2Me⁻_into_these_in_ωB97M-V_eV": 3.08}, {"ion pair": "e⁻ + ZrCp2Me → ZrCp2⁺ + CH3⁻ + e⁻", "eV": {"ωB97M-V": 8.1, "PBE0-D3(BJ)": 8.1, "r²SCAN-D4": 8.13, "B2GP-PLYP-D3(BJ)": 8.17}, "agreement": "They agree on its sign, and span 0.07 eV (1% of ωB97M-V's).", "of_which_eV": {"zero-point": -0.14, "spin–orbit": 0.0}}]}], "notes": ["In ωB97M-V the lowest dissociative ionisation here is e⁻ + ZrCp2Me → ZrCp2⁺ + CH3 + 2 e⁻, at 8.16 eV. It's the lowest in the other methods too.", "In ωB97M-V the lowest dissociative attachment here is e⁻ + ZrCp2Me → ZrCp2⁻ + CH3, at 2.69 eV. It's the lowest in the other methods too."]}, "structures": [{"species": "ZrCp2Me", "spin": "doublet", "⟨S²⟩_in_ωB97M-V": 0.75, "in_ωB97X-D3(BJ)": {"parts": [{"part": "Zr", "count": 1, "Hirshfeld_charge_e": 0.39, "Hirshfeld_spin": 0.77}, {"part": "Cp", "count": 1, "distances_Å": {"Zr–C": [2.466, 2.481, 2.482, 2.513, 2.516]}, "Hirshfeld_charge_e": -0.06, "Hirshfeld_spin": 0.11}, {"part": "Cp", "count": 1, "distances_Å": {"Zr–C": [2.464, 2.475, 2.495, 2.508, 2.518]}, "Hirshfeld_charge_e": -0.06, "Hirshfeld_spin": 0.11}, {"part": "Me", "count": 1, "distances_Å": {"Zr–C": 2.278}, "Hirshfeld_charge_e": -0.27, "Hirshfeld_spin": 0.02}], "angles_degrees": {"C–Zr–Cp": [111], "Cp–Zr–Cp": [138]}, "zero_point_energy_eV": 5.552, "atoms_Å": "Zr 0.000 0.000 0.000; C 0.090 1.826 1.679; C -0.089 2.431 0.404; C 1.081 2.203 -0.371; C 1.990 1.470 0.439; C 1.385 1.241 1.694; H -0.616 1.846 2.509; H -0.972 2.981 0.079; H 1.265 2.562 -1.383; H 2.975 1.113 0.133; H 1.822 0.678 2.518; C -2.500 0.102 -0.277; C -2.158 -1.251 -0.028; C -1.376 -1.709 -1.121; C -1.235 -0.637 -2.048; C -1.936 0.478 -1.520; H -3.087 0.745 0.381; H -2.447 -1.835 0.846; H -0.959 -2.709 -1.232; H -0.718 -0.676 -3.007; H -2.016 1.460 -1.987; C 1.354 -1.795 0.365; H 2.253 -1.621 0.979; H 0.811 -2.654 0.801; H 1.704 -2.132 -0.633"}}, {"species": "ZrCp2Me⁺", "spin": "singlet", "spins_relaxed": ["singlet", "triplet"], "starts_relaxed": {"by the learned potential": 52, "by DFT": 4}, "in_ωB97X-D3(BJ)": {"parts": [{"part": "Zr", "count": 1, "Hirshfeld_charge_e": 0.68}, {"part": "Cp", "count": 2, "distances_Å": {"Zr–C": [2.439, 2.464, 2.467, 2.471, 2.471]}, "Hirshfeld_charge_e": 0.21}, {"part": "Me", "count": 1, "distances_Å": {"Zr–C": 2.189}, "Hirshfeld_charge_e": -0.1}], "angles_degrees": {"C–Zr–Cp": [108], "Cp–Zr–Cp": [138]}, "zero_point_energy_eV": 5.611, "atoms_Å": "Zr 0.000 0.000 0.000; C -0.099 1.804 1.639; C -0.050 2.436 0.363; C 1.206 2.146 -0.218; C 1.945 1.345 0.702; C 1.148 1.156 1.858; H -0.923 1.863 2.351; H -0.838 3.045 -0.080; H 1.555 2.490 -1.195; H 2.958 0.968 0.555; H 1.436 0.606 2.753; C -2.428 -0.090 0.206; C -1.993 -1.444 0.214; C -1.427 -1.727 -1.053; C -1.536 -0.557 -1.857; C -2.159 0.452 -1.084; H -2.935 0.425 1.023; H -2.072 -2.139 1.049; H -0.997 -2.681 -1.363; H -1.210 -0.460 -2.896; H -2.408 1.457 -1.424; C 1.042 -1.726 0.853; H 1.824 -1.615 1.616; H 0.559 -2.705 0.969; H 1.582 -1.765 -0.142"}}, {"species": "ZrCp2Me⁻", "spin": "singlet", "spins_relaxed": ["singlet", "triplet"], "electronic_energies_of_other_low_spins_over_this_one_eV": {"triplet": {"ωB97M-V": 0.04, "PBE0-D3(BJ)": -0.09, "r²SCAN-D4": -0.1, "B2GP-PLYP-D3(BJ)": 0.11}}, "starts_relaxed": {"by the learned potential": 52, "by DFT": 5}, "in_ωB97X-D3(BJ)": {"parts": [{"part": "Zr", "count": 1, "Hirshfeld_charge_e": 0.26}, {"part": "Cp", "count": 2, "distances_Å": {"Zr–C": [2.404, 2.435, 2.477, 2.52, 2.55]}, "Hirshfeld_charge_e": -0.44}, {"part": "Me", "count": 1, "distances_Å": {"Zr–C": 2.347}, "Hirshfeld_charge_e": -0.37}], "angles_degrees": {"C–Zr–Cp": [110], "Cp–Zr–Cp": [140]}, "zero_point_energy_eV": 5.443, "atoms_Å": "Zr 0.000 0.000 0.000; C 0.168 2.010 1.438; C 0.121 2.400 0.055; C 1.323 1.953 -0.601; C 2.109 1.317 0.410; C 1.414 1.356 1.633; H -0.559 2.252 2.212; H -0.672 2.986 -0.408; H 1.648 2.199 -1.611; H 3.058 0.804 0.244; H 1.735 0.873 2.557; C -2.466 -0.251 -0.006; C -1.996 -1.571 -0.230; C -1.290 -1.607 -1.447; C -1.297 -0.304 -2.037; C -2.051 0.532 -1.137; H -3.100 0.075 0.818; H -2.083 -2.401 0.474; H -0.750 -2.474 -1.834; H -0.955 -0.047 -3.038; H -2.309 1.576 -1.311; C 1.251 -1.874 0.658; H 1.949 -1.736 1.504; H 0.692 -2.814 0.822; H 1.880 -2.034 -0.250"}}], "notes_on_the_results": {"doubts": ["The methods disagree on the spin of ZrCp2Me⁻: the triplet is lower in PBE0-D3(BJ) and r²SCAN-D4, by up to 0.10 eV. The relaxed ZrCp2Me⁻ is taken as the singlet in every method.", "The methods disagree on the spin of ZrCpMe⁻: the doublet is lower in ωB97M-V, by up to 0.14 eV. The relaxed ZrCpMe⁻ is taken as the quartet in every method."]}, "run_times": ["ωB97X-D3(BJ) relaxations of a neutral species, with its vibrations, and its single points in four functionals and with spin–orbit coupling, and its ions at that structure, its Hartree–Fock orbitals and its dipole in small fields, in PySCF, 2 runs (21 to 25 atoms): 1,962 to 5,875 s each on 16 vCPUs (Intel Xeon).", "search over the ions' shapes, conformers and spins, with the learned potential OrbMol-v2, 5 runs (4 to 25 atoms): 24 to 472 s each on 4 vCPUs (AMD EPYC, Intel Xeon).", "ωB97X-D3(BJ) relaxations of a cation, with its vibrations, and its single points in four functionals and with spin–orbit coupling, in PySCF, 2 runs (21 to 25 atoms): 1,646 to 2,149 s each on 16 vCPUs (AMD EPYC).", "ωB97X-D3(BJ) relaxations of an anion, with its vibrations, and its single points in four functionals and with spin–orbit coupling, in PySCF, 2 runs (21 to 25 atoms): 3,270 to 4,049 s each on 16 vCPUs (AMD EPYC).", "search over shapes, conformers and spins, with the learned potential OrbMol-v2, 2 runs (15 to 21 atoms): 88 to 352 s each on 4 vCPUs (AMD EPYC).", "ωB97X-D3(BJ) relaxations of a neutral species, with its vibrations, and its single points in four functionals and with spin–orbit coupling, and its ions at that structure, its Hartree–Fock orbitals and its dipole in small fields, in PySCF (15 atoms): 1,387 s on 8 vCPUs (Intel Xeon).", "ωB97X-D3(BJ) relaxations of a cation, with its vibrations, and its single points in four functionals and with spin–orbit coupling, in PySCF (15 atoms): 864 s on 8 vCPUs (AMD EPYC).", "ωB97X-D3(BJ) relaxations of an anion, with its vibrations, and its single points in four functionals and with spin–orbit coupling, in PySCF (15 atoms): 1,472 s on 8 vCPUs (AMD EPYC).", "ωB97X-D3(BJ) relaxations of a neutral species, with its vibrations, and its single points in four functionals and with spin–orbit coupling, and its ions at that structure, its Hartree–Fock orbitals and its dipole in small fields, in PySCF, 2 runs (4 to 10 atoms): 35 to 519 s each on 4 vCPUs (AMD EPYC).", "ωB97X-D3(BJ) relaxations of a cation, with its vibrations, and its single points in four functionals and with spin–orbit coupling, in PySCF, 2 runs (4 to 10 atoms): 17 to 537 s each on 4 vCPUs (AMD EPYC).", "ωB97X-D3(BJ) relaxations of an anion, with its vibrations, and its single points in four functionals and with spin–orbit coupling, in PySCF, 2 runs (4 to 10 atoms): 29 to 441 s each on 4 vCPUs (AMD EPYC)."]}